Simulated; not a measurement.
{"formula": "MnAlSiO5", "space_group": "Pnnm", "property": "refractive index and optical absorption", "method": {"name": "r²SCAN+U by independent particles, moved to HSE06's gap, without excitons, local fields, phonons or spin–orbit coupling", "program": "dft", "known_error": "We have no test on magnets, and in our tests on 54 other crystals with direct gaps over 1.2 eV, it missed the refractive index measured below the gap by 3% on average."}, "notes": ["In a magnet one shift for all transitions is crude, and those within an ion's own shell, which colour many such crystals, are missing.", "The onsets share the error of HSE06's gap. In our tests on 44 magnetic insulators of 3d metals, HSE06 missed the measured gap, mostly an edge of absorption, by 0.7 eV on average, and was usually too wide.", "Coordinates of k are in the reciprocal axes of the conventional cell.", "The remaining notes are on the crystal's structure and ground state.", "In our tests on oxides, the gap in r²SCAN with a U missed measured ones by 0.5 eV on average, and was about as often too wide as too narrow.", "r²SCAN+U can choose the wrong magnetic order, or give one to a crystal that really has none."], "values": {"refractive_index_at_long_wavelengths": 1.74, "electronic_permittivity": 3.03, "refractive_index_at_589_nm": 1.77, "refractive_index_at_589_nm_by_polarisation": {"along a": 1.7, "along b": 1.78, "along c": 1.83}, "birefringence_at_long_wavelengths": 0.118, "birefringence_at_589_nm": 0.128, "abbe_number": 31, "onset_of_direct_absorption_at_1_per_μm_eV": 4.07, "onset_above_band_gap_eV": 0.19, "onset_of_direct_absorption_at_10_per_μm_eV": 4.11, "direct_absorption_at_589_nm_per_μm": 0, "efficiency_of_an_ideal_solar_cell_0.5_μm_thick_by_direct_absorption_percent": 0.0}, "structure": {"cell": {"a": 8.027, "b": 8.114, "c": 5.65}, "sites": [["Mn", "4e", 0, 0, 0.2434], ["Al", "4g", 0.1233, 0.3637, 0], ["Si", "4g", 0.2511, 0.7444, 0], ["O", "4g", 0.0736, 0.1388, 0], ["O", "4g", 0.1052, 0.6012, 0], ["O", "4g", 0.4257, 0.6386, 0], ["O", "8h", 0.2489, 0.8557, 0.2382]], "relaxed_in": "r²SCAN+U (U = 1.7 eV on Mn)", "starting_structure": "a calculated one from the Materials Project"}, "ground_state": {"method": "r²SCAN+U", "program": "dft", "energy_above_hull_meV_per_atom": 0, "magnetic_order": "antiferromagnetic"}, "notes_on_the_results": {"notes": ["Every transition is moved up by 1.61 eV, which makes the least direct gap 4.07 eV, as in HSE06. The band gap in HSE06 is 3.89 eV, and without phonons nothing is absorbed between the two.", "The transition across r²SCAN+U's least direct gap, at a point near k = (0, 0, 0.38), is weak: its Kane energy 2|p|²/m is 0.47 eV, as a mean over polarisations (0.65 along a, 0.75 along b and 0.00 along c). That is summed over the 2 transitions within about 0.03 eV of the lowest. The first transition at that point whose mean Kane energy is 1 eV or more lies 2.92 eV higher. But absorption is strong just above that gap, so the transition across the least direct gap doesn't describe the edge.", "The polarisations' onsets lie close together: their spread, from where one reaches 1 per μm to where all do, is 0.06 eV.", "Up to 11 eV, the mean ε₂, smoothed, has peaks of 1.5 at 4.2 eV, 1.2 at 6.0 eV, 2.7 at 6.7 eV and 2.0 at 9.0 eV."]}, "run_times": {"this_property": ["HSE06 single point with band energies (32 atoms, 36 k-points, bands at 7 k-points, spin-polarised): 2.1 min on 16 vCPUs (AMD EPYC).", "r²SCAN+U single point with independent-particle optics, 2 runs (32 atoms, 120 k-points, spin-polarised): 98 s (1 k-point for the optics, 64 empty bands) and 27 min (105 empty bands) on 16 vCPUs (AMD EPYC).", "Together these used 8.1 vCPU-hours."]}}